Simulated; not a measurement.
{"formula": "Cs2ZnP2Se6", "space_group": "P-1", "property": "refractive index and optical absorption", "method": {"name": "r²SCAN+rVV10 by independent particles, moved to HSE06's gap, without excitons, local fields, phonons or spin–orbit coupling", "program": "dft", "known_error": "In our tests on 54 crystals with direct gaps over 1.2 eV, it missed the refractive index measured below the gap by 3% on average, while Abbe numbers were about a quarter too high, and absorption near the edge was often only half the measured."}, "notes": ["Local fields, which are strong in a molecule or a molecular ion, would lower the index most along its bonds, and can halve the birefringence.", "The onsets share the error of HSE06's gap. In our tests on 150 semiconductors to which it gave 1 to 4 eV, HSE06 missed the measured gap by 0.3 eV on average, and was up to about 1 eV too narrow in ionic ones.", "The remaining notes are on the crystal's structure and ground state.", "The gap in r²SCAN+rVV10 is typically 20 to 30% too narrow, by our tests."], "values": {"refractive_index_at_long_wavelengths": 2.29, "electronic_permittivity": 5.24, "refractive_index_at_589_nm": 2.43, "refractive_index_at_589_nm_by_polarisation": {"at 51° from a": 2.32, "at 30° from b": 2.4, "at 4° from c": 2.56}, "birefringence_at_long_wavelengths": 0.21, "birefringence_at_589_nm": 0.247, "abbe_number": 12, "onset_of_direct_absorption_at_1_per_μm_eV": 3.05, "onset_above_band_gap_eV": 0.17, "onset_of_direct_absorption_at_10_per_μm_eV": 3.69, "direct_absorption_at_589_nm_per_μm": 0, "efficiency_of_an_ideal_solar_cell_0.5_μm_thick_by_direct_absorption_percent": 4.2}, "structure": {"cell": {"a": 7.676, "b": 7.634, "c": 12.689, "alpha": 104.26, "beta": 96.4, "gamma": 109.75}, "sites": [["Cs", "2i", 0.0971, 0.2593, 0.3997], ["Cs", "2i", 0.198, 0.4035, 0.1079], ["Zn", "2i", 0.452, 0.0329, 0.7513], ["P", "2i", 0.3474, 0.8918, 0.9712], ["P", "2i", 0.412, 0.8374, 0.4626], ["Se", "2i", 0.1338, 0.7767, 0.3711], ["Se", "2i", 0.2205, 0.0348, 0.8705], ["Se", "2i", 0.2432, 0.9041, 0.1278], ["Se", "2i", 0.3214, 0.6066, 0.8773], ["Se", "2i", 0.4083, 0.7245, 0.6075], ["Se", "2i", 0.4148, 0.2594, 0.6493]], "relaxed_in": "r²SCAN+rVV10", "starting_structure": "a calculated one from the Materials Cloud three-dimensional crystals database, as copied in the data set Massive Atomic Diversity"}, "ground_state": {"method": "r²SCAN+rVV10", "program": "dft", "energy_above_hull_meV_per_atom": 0, "magnetic_order": "none"}, "notes_on_the_results": {"notes": ["Every transition is moved up by 0.65 eV, which makes the least direct gap 2.89 eV, as in HSE06. That is also its band gap, to within 0.02 eV.", "The transition across r²SCAN+rVV10's least direct gap, at Γ, is weak: its Kane energy 2|p|²/m is 0.09 eV, as a mean over polarisations. The first transition at that point whose mean Kane energy is 1 eV or more lies 0.57 eV higher.", "Some polarisation reaches 1 per μm at 3.02 eV, and at 3.13 eV all of them do, a spread of 0.11 eV. The first polarisation lies at 18° from c and the last at 4° from a, 83° apart.", "Up to 10 eV, the mean ε₂, smoothed by 0.1 eV, has peaks of 6.3 at 4.7 eV and 6.6 at 8.0 eV.", "Sunlight (AM1.5G) offers 2.6 mA/cm² above the band gap of 2.88 eV, of which a film 500 nm thick on a mirror, with no reflection at its front, absorbs 1.8. With only the radiative loss of a perfect absorber with that gap, a film's efficiency would be 4.2%."]}, "run_times": {"this_property": ["HSE06 single point with band energies (22 atoms, 18 k-points, bands at 8 k-points): 40 s on 32 vCPUs (AMD EPYC).", "r²SCAN+rVV10 single point with independent-particle optics (22 atoms, 32 k-points, 16-point k-mesh for the optics, 252 bands, k·p interpolation between the k-points): 51 s on 16 vCPUs (AMD EPYC).", "r²SCAN+rVV10 single point with independent-particle optics (22 atoms, 32 k-points, 1 k-point for the optics, 42 empty bands): 40 s on 16 vCPUs (AMD EPYC).", "Together these used 46 vCPU-minutes."]}}